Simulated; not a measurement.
{"formula": "CsEuSiS4", "space_group": "P2_12_12_1", "property": "magnetic ordering temperature, exchange couplings and magnons", "method": {"name": "r²SCAN+U (U = 5.4 eV on Eu) linear response, with a classical Monte Carlo", "program": "The DFT code and UppASD 6.0.2", "known_error": "Our tests had too few crystals with such spins to give its error."}, "notes": ["These values belong to the calculated collinear order, which may well not be the real one, and another order would have others.", "The spins are turned slightly, with all the electrons free to relax, and the energy is mapped on E = −Σ J e·e over pairs of unit vectors, so a positive J favours parallel spins.", "The response is on a k-mesh of 36 points, with 292 empty bands and a smearing of 0.05 eV.", "The Curie–Weiss temperature is much rougher than an ordering temperature, and can have the wrong sign where couplings compete.", "With the same couplings, quantum spins S would have mean-field and Curie–Weiss temperatures (S + 1)/S times as large as these classical ones.", "The model leaves out the spins' dipolar energy, which matters where they order at a few kelvin.", "With a U the couplings and magnons may still be too strong. Classical spins order too low, which can hide that in the temperature.", "The remaining notes are on the crystal's structure and ground state.", "r²SCAN puts Eu's filled 4f levels too high, which narrows the gap of a compound of divalent Eu or closes it, and its volume can be 5% too small. It also binds trivalent Eu too weakly, by about 0.6 eV for each Eu atom beyond its usual error, in our test against measurement.", "Beside the open 4f shell of trivalent Ce, Eu or Yb, the gap in r²SCAN+rVV10 usually opens at the 4f levels, and was 4 to 8 times too narrow in our tests on five oxides.", "r²SCAN+rVV10 can choose the wrong magnetic order, or give one to a crystal that really has none."], "caution": "Some of these results are doubtful; see the notes after them.", "values": {"curie_temperature_K": null}, "structure": {"cell": {"a": 6.466, "b": 6.761, "c": 17.56}, "sites": [["Cs", "4a", -0.0094, 0.0098, 0.0324], ["Eu", "4a", 0.2118, 0.529, 0.7254], ["Si", "4a", 0.2152, 0.0192, 0.3357], ["S", "4a", 0.0432, 0.5169, 0.0915], ["S", "4a", 0.0674, 0.7514, 0.8569], ["S", "4a", 0.1116, 0.2467, 0.8468], ["S", "4a", 0.113, 0.0689, 0.2223]], "relaxed_in": "r²SCAN+rVV10", "starting_structure": "a measured one from the Crystallography Open Database"}, "ground_state": {"method": "r²SCAN+rVV10", "program": "dft", "energy_above_hull_meV_per_atom": 0, "magnetic_order": "ferromagnetic", "kind_of_order_is_decided_in_this_method": false}, "notes_on_the_results": {"notes": ["None of the figures below is given as a value, since its Eu has the moment of the trivalent ion, whose real orbital moment cancels its spin, so that the real crystal may lack the model's spins on Eu.", "In this calculation it is an insulator. That is judged on a k-mesh, between whose points so narrow a gap may close. Its spins are Eu 5.99 μB, with what they induce around them.", "The chief couplings in meV, each with the first atom's number of such neighbours: Eu–Eu +0.73 (2 at 4.44 Å), −0.26 (2 at 5.11 Å), +0.39 (2 at 6.47 Å), −0.48 (2 at 6.76 Å), 0.00 (6 at 9.35 Å).", "All of one atom's couplings add up to: Eu +0.74 meV. The model fades them out between 7 and 14 Å, and each sum is of the faded ones, though the chief couplings are given whole.", "Cooled in UppASD, the model ends in a spiral or canted state, 0.58 meV per spin below this order. That gain is 61.0% of the cooled state's energy. In that state the Eu–Eu pairs at 4.44 Å that are parallel in this order have a mean cosine of +0.26, and the Eu–Eu pairs at 6.76 Å that are parallel in this order have a mean cosine of −0.87.", "In a classical Monte Carlo (UppASD) the cooled state orders at 3.2 K, against 7.3 K in mean field. That state isn't the collinear order that was calculated. Couplings from small turns may not hold so far from the calculated order, so they suggest only that turning some spins would lower it. In one direction its order has next to no stiffness, since its layers or chains are hardly coupled or since couplings cancel, and a lone layer or chain of such spins never quite orders. So the Monte Carlo's figure is only an estimate: the temperature at which the order spreads across the finite sample that was simulated, or across one of its layers. Whether and where the real crystal orders would depend on its anisotropy and on quantum fluctuations, which are left out. The Curie–Weiss temperature is +2.9 K.", "In our tests this response put near neighbours' couplings up to about 4 meV too far in favour of the order that it started from. With couplings as weak as these, that can decide whether the order is stable, and raise its temperature and its magnons' energies and speeds.", "The remaining notes are on the crystal's structure and ground state.", "Learned potentials relaxed some other structures of this formula and put them higher, and DFT didn't calculate them, so one may still be lower.", "Its Eu has a moment of about 6 μB, which marks it as trivalent, or nearly so. The real trivalent ion has no moment in its ground state, since its orbital moment, which is left out here, cancels its spin. r²SCAN+rVV10 also puts its one empty majority-spin 4f level at or just above the Fermi level, which closes any real gap or makes it far too narrow.", "The magnetic order is undecided, since the lowest states are too close to rank with confidence."]}, "run_times": {"this_property": ["r²SCAN+U single point (28 atoms, 18 k-points, spin-polarised, light settings): 19 s on 16 vCPUs (AMD EPYC).", "r²SCAN+U single point with exchange couplings (28 atoms, 36 k-points, spin-polarised): 11 min on 32 vCPUs (AMD EPYC).", "UppASD, classical Heisenberg Monte Carlo temperature scan with the model's ground state (4 spins and 120 couplings per cell, supercells of some thousands of spins): 59 s on 16 vCPUs (AMD EPYC).", "Together these used 6.0 vCPU-hours."]}}